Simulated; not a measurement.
{"formula": "Gd2O3", "space_group": "Ia-3", "property": "relaxed structure and ground state", "method": {"name": "AM05", "program": "VASP 6.6.1", "in_general": "The crystal is relaxed with density functional theory in VASP, a plane-wave PAW code, using AM05, a GGA functional, with spin. DFT starts from a learned potential's guess (PET-MAD or PET-OMat) where that lies near the starting structure, and from the starting structure too where the guess goes far. A few collinear magnetic orders are tried wherever a moment survives, and the relaxation keeps the starting symmetry unless such an order lowers it. All this is at 0 K, for perfectly ordered crystals, without zero-point energy, spin–orbit coupling, a Hubbard U or long-range dispersion forces. VASP gives the energies, forces and stresses, and our own optimiser moves the atoms and the cell, with the stress corrected for the finite cutoff."}, "values": {"volume_Å3_per_atom": 15.48, "density_g_per_cm3": 7.78, "band_gap_eV": 3.13, "least_direct_gap_eV": 3.19, "magnetic_order": "ferrimagnetic", "net_spin_moment_μB_per_formula_unit": 0.0, "largest_atomic_spin_moment_μB": 6.78}, "structure": {"cell": {"a": 10.739}, "sites": [["Gd", "8a", 0, 0, 0], ["Gd", "24d", 0.2818, 0, 0.25], ["O", "48e", 0.0996, 0.1404, 0.6293]], "relaxed_in": "AM05", "starting_structure": "a measured one from the Crystallography Open Database", "before_relaxation": {"space_group": "Ia-3", "cell": {"a": 10.811}, "sites": [["Gd", "8a", 0, 0, 0], ["Gd", "24d", 0.2793, 0, 0.25], ["O", "48e", 0.0986, 0.139, 0.624]]}}, "measured": ["Measured at 293 K: a = 10.811 Å (Delacotte et al., Chemistry of Materials, 2022; COD 4004084). The relaxed volume is 2.0% smaller. In the measured cell, the relaxed fractional coordinates put every atom within 0.06 Å of its measured place."], "notes_on_the_results": {"notes": ["Relaxed Gd₂O₃: space group Ia-3, 40 atoms in the primitive cell, 15.48 Å³ per atom, 7.78 g/cm³", "Neighbours: Gd1 has 6 O at 2.31 Å [GdO₆ octahedron, angles 79 to 101°]. Gd2 has 6 O (2 at 2.28, 2 at 2.29 and 2 at 2.36 Å). O has 4 Gd at 2.28 to 2.36 Å. The shortest Gd–Gd distance is 3.56 Å.", "Elemental O couldn't be calculated in AM05, so there is no formation energy.", "Magnetism: ferrimagnetic, with no net moment. Its opposed Gd moments are equal, as in an antiferromagnet, and it counts as ferrimagnetic only because no symmetry relates their sites. Spins are opposed in 2/3 of the Gd1–Gd2 pairs at 3.56 Å and in 2/3 of the Gd2–Gd2 pairs at 3.58 Å. The moments within atomic spheres, whose radii are about 0.4 of each atom's shortest bond and so grow with it, are Gd1 6.78; Gd2 6.78 and −6.78 μB.", "No state is clearly lower than this one, of those found from nine collinear starts. On the structure relaxed from parallel spins, rougher runs with fewer k-points give the states these energies in meV per Gd, by the share of pairs that are opposed: 2/3 of Gd1–Gd2 at 3.56 Å and 1/3 of Gd1–Gd1 at 5.37 Å, −10.9; this order (2/3 of Gd1–Gd2 at 3.56 Å and none of Gd1–Gd1 at 5.37 Å), −9.9; half of Gd1–Gd2 at 3.56 Å and 1/3 of Gd1–Gd1 at 5.37 Å, −9.7; all of Gd1–Gd2 at 3.56 Å and none of Gd1–Gd1 at 5.37 Å, −7.1; parallel, 0. With the full k-points, and relaxed only where that promised a gain, this state lies 9.9 meV per Gd below parallel spins. Relaxing this order promised next to no gain, so its structure is the one to which the parallel start relaxed. The list leaves out further states, from −9.7 up.", "Band gap (AM05): 3.13 eV, indirect, from H to Γ. Both edges belong to the spin of the positive moments. The least direct gap within one spin is 3.19 eV, at Γ."]}, "run_times": {"this_calculation": ["The learned potential PET-OMat, first guess at the structure, which DFT may not use (40 atoms): 10 s on 4 vCPUs (AMD EPYC).", "VASP, AM05 single point, 13 runs (spin-polarised): from 3.6 min (40 atoms, 2×2×2 k-mesh, light settings) to 1.7 h (80 atoms, 16 k-points) on 32 vCPUs, summing to 4.9 h.", "The learned potential PET-OMat, finite-difference Hessian to precondition DFT's relaxation (40 atoms): 10 s on 4 vCPUs (Intel Xeon).", "VASP, AM05 relaxation (40 atoms, 2×2×2 k-mesh, spin-polarised, 5 steps): 21 min on 32 vCPUs (AMD EPYC).", "VASP, AM05 single point with band energies (40 atoms, 32 k-points, bands at 87 k-points, spin-polarised): 88 min on 32 vCPUs (AMD EPYC).", "Together these used 214 vCPU-hours."]}}